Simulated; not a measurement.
{"property": "hyperfine couplings of a paramagnetic defect, as ESR and ENDOR would see them", "host": "bixbyite Y₂O₃", "formula": "Y2O3", "defect": "Zn on a site of Y", "symbol": "Zn_Y", "charge": 2, "spin_S": "3/2", "lies_on": "site 1 of Y's 2 kinds (6 O at a mean 2.28 Å in the crystal)", "method": "Every coupling is calculated by DFT, and not measured, in the plane-wave PAW program VASP 6.6.1 (a patched build), with the tensors as in Szász, Hornos, Marsman and Gali (Phys. Rev. B 88, 075202). Each is under its method's name: the screened hybrid HSE06; DD-PBE0, an unscreened hybrid with a share of 1/ε∞ = 0.267 of exact exchange (with ε∞ from r²SCAN in our DFT code); the meta-GGA r²SCAN; or the GGA PBEsol. With less exact exchange a trapped carrier tends to spread further. The cell has 160 sites, on r²SCAN's lattice from our DFT code, with the Γ point alone, a cutoff of 400 eV and the PAW files O, Y_sv and Zn_GW. The starting structure and the spin came from an earlier search over sites, shapes and spins, in r²SCAN and HSE06 in our DFT code. HSE06 relaxed it at that spin, aiming at forces under 0.05 eV/Å. Each method was then made self-consistent at that one structure and spin, from HSE06's orbitals. The contact term includes VASP's perturbative term for the core's polarisation at O, which VASP finds with a GGA's potential in every method. It leaves out the frozen core's polarisation at Y and Zn. No zero-field splitting is given, since this method can't give one for spins on heavier atoms or on separate anions. The calculation is scalar-relativistic, with no spin–orbit coupling, and so has no g shift and no orbital term. It has no vibrations either. Nuclear spins, moments and abundances are from EasySpin's table, after Stone (IAEA INDC(NDS)-0658 and 0650). For Zn the quadrupole moment is from Stone's later table (INDC(NDS)-0833).", "lab_check": "For nuclei other than transition-metal guests' own, the method passed its check against 73 measured couplings of 45 centres: HSE06's median error in a coupling's size was 7%, with 65 within 30%. DD-PBE0's was 7%, r²SCAN's 10% and PBEsol's 19%. HSE06's median error in 16 measured quadrupole couplings' sizes was 8%, and 58 of 71 centres had the point group of their source's model. Signs weren't checked, and many of the measured values were read from abstracts or from others' tables. Another 8 measured centres have no finished calculation.", "known_error": "In tests in HSE06 on a few centres, the largest coupling of the atom with the most spin changed by up to 7% in a cell twice as large (5 centres, in SiC, AlN, Si₃N₄ and HfO₂), by up to 3% with a higher cutoff and finer grids (9 centres), and by under 1% when relaxed further (10). In the first two of those tests, weaker couplings changed by up to 11% and 6%. All of those were at the Γ point. For five more centres in smaller cells of InGaZnO₄, In₂O₃ and ZnO, three of them at a mean-value point, the higher cutoff and finer grids changed none by over 4%. In narrower gaps the spin reaches further, and the errors are larger: for Se⁺ in Si, in PBEsol, 512 sites on a mesh changed the nearest Si's coupling by about 20%, and a weaker one by over a factor of two. Each PAW file was tested on a few small radicals or free ions, against all-electron X2C in PySCF in the same functional, with the coupling's operator by our own code. Each isotope below has VASP's error in a for the worst test with s-like spin, and for the worst with pure p or d spin, whose a comes from polarisation alone, where there was such a test. Those errors are percentages of the all-electron HSE06 value, and a positive one lies on the side away from zero. With p or d spin, much of r²SCAN's and PBEsol's difference from HSE06 in a is this error in the core's treatment, so b and the atoms' spins compare the functionals more fairly. The field gradients weren't tested in that way. Quadrupole couplings of B, Zn, Ga, Ge and In may be somewhat off. Searching 61 defects again, with three times the random moves, found a lower state at 7 of their 183 stable charges (4%).", "definitions": "Couplings are for H = S·A·I, with the state's whole spin S, and include the sign of the isotope's magnetic moment. The isotropic part a is the contact term. The axial part b is half of the dipolar principal value of largest size, so an axial tensor has a + 2b along its axis and a − b across it. At g = 2, 28.0 MHz splits a line by 1 mT. Vzz is the electric field gradient's principal value of largest size, and η is |Vxx − Vyy|/|Vzz|. In the methods other than HSE06, b and Vzz are from the principal values whose axes lie nearest to HSE06's. An atom's spin is the net spin, in electrons, of all the space that is nearer to it than to any other atom, so a vacancy's is shared among its neighbours. The parts by angular momentum are those within its PAW sphere, which misses much of a diffuse orbital and can take in some of a neighbour's. Places are in Å from the defect's middle. They and the axes are in the Cartesian frame of the primitive cell below. A small v is a vacancy.", "notes": ["The search met a lower state, at this charge or another, in which the host had rearranged further or another defect had formed. That state wasn't taken as a start.", "Another state, with Sz = 1/2, was relaxed too, and in HSE06 lies 0.00 eV above this one, which is too close to tell which is the ground state. That one has opposed spins, and so is a mixture of spin states, whose own energies usually lie further apart."], "structure_in_HSE06": {"in_words": "One Zn lies 0.77 Å from a 6-fold site of Y, with 3 O at 1.94 Å.", "atoms_as_element_x_y_z_spin": ["Zn 0.00 0.00 0.00 -0.01", "O -1.43 0.93 0.91 0.05", "O 0.93 0.91 -1.43 0.05", "O 0.91 -1.43 0.93 0.05", "O -1.90 0.69 -2.09 0.84", "O 0.69 -2.09 -1.90 0.84", "O -2.09 -1.90 0.70 0.84"]}, "spin_on_all_atoms_by_element": {"HSE06": {"O": 3.07, "Y": -0.06, "Zn": -0.01}, "DD-PBE0": {"O": 3.06, "Y": -0.06, "Zn": -0.01}, "r²SCAN": {"O": 3.08, "Y": -0.07, "Zn": 0.0}, "PBEsol": {"O": 3.06, "Y": -0.06, "Zn": 0.0}}, "isotopes": {"⁶⁷Zn": {"I": "5/2", "γ/2π_MHz/T": 2.669, "Q_barn": 0.122, "natural_abundance_percent": 4.1, "tests_on_radicals": {"with s-like spin": {"all_electron_a_in_HSE06_MHz": 577, "VASP's_error_percent": {"HSE06": -2, "r²SCAN": -1, "PBEsol": 0}}, "VASP's_error_in_b_in_HSE06_percent": 3}}, "¹⁷O": {"I": "5/2", "γ/2π_MHz/T": -5.774, "Q_barn": -0.0256, "natural_abundance_percent": 0.038, "tests_on_radicals": {"with s-like spin": {"all_electron_a_in_HSE06_MHz": -275, "VASP's_error_percent": {"HSE06": 3, "r²SCAN": 15, "PBEsol": 6}}, "with pure p spin": {"all_electron_a_in_HSE06_MHz": -58.8, "VASP's_error_percent": {"HSE06": 5, "r²SCAN": 69, "PBEsol": 19}}, "VASP's_error_in_b_in_HSE06_percent": 2}}, "⁸⁹Y": {"I": "1/2", "γ/2π_MHz/T": -2.095, "natural_abundance_percent": 100.0, "tests_on_radicals": {"with pure d spin": "none", "with s-like spin": {"all_electron_a_in_HSE06_MHz": -782, "VASP's_error_percent": {"HSE06": 3, "r²SCAN": 4, "PBEsol": 3}}, "VASP's_error_in_b_in_HSE06_percent": 8}}}, "about_the_shells": "No symmetry was imposed on the runs. The approximate point group has those of the crystal's operations that keep the nearby atoms within 0.07 Å (0.2 Å in a flexible network, if its bonds match), and the main spins and their couplings within 15%, in HSE06 or on a mesh if one was run. Spins and tensors are averaged over it, since the supercell and its k-point often have less symmetry than the defect. Where they split like nuclei by more than that, the group found is too low. A shell is the nuclei of one element that lie about as far from the defect's middle and whose principal values match within about 5% of the largest, by symmetry or by chance. Its values are their mean, and its place, neighbours and axis are those of one of them. Only the defect's own atoms, those with the most spin and the most strongly coupled are given, and none that lies nearly as close to the defect's image in the next cell. The values are for one frozen structure, whose spin can be gathered on fewer atoms than ESR finds. A real centre that hops or tunnels between like distortions shows their average, and one on another of the host's sites may differ.", "approximate_point_group": "C3", "shells": [{"nucleus": "⁶⁷Zn", "count": 1, "role": "the defect's own", "place_Å": "0.00 0.00 0.00", "from_the_nearest_atom_with_the_most_spin_Å": 2.91, "neighbours": "3 O at 1.94 Å", "spin_on_each_atom": {"HSE06": -0.005, "DD-PBE0": -0.005, "r²SCAN": -0.004, "PBEsol": 0.0}, "spin_in_its_sphere_in_HSE06": {"s": -0.004, "p": -0.005, "d": 0.007}, "isotropic_a_MHz": {"HSE06": -5.81, "DD-PBE0": -5.85, "r²SCAN": -5.38, "PBEsol": -3.56}, "axial_b_MHz": {"HSE06": 0.11, "DD-PBE0": 0.12, "r²SCAN": 0.11, "PBEsol": 0.04}, "principal_values_in_HSE06_MHz": [-5.93, -5.93, -5.59], "axis_of_b_in_HSE06": "0.58 0.58 0.58", "quadrupole_coupling_eQVzz/h_MHz": {"HSE06": 48.9, "DD-PBE0": 49.1, "r²SCAN": 47.8, "PBEsol": 46.3}, "η_in_HSE06": 0.0}, {"nucleus": "¹⁷O", "count": 3, "role": "the one with the most spin in HSE06", "place_Å": "0.69 -2.09 -1.90", "neighbours": "3 Y at 2.30 to 2.39 Å", "spin_on_each_atom": {"HSE06": 0.842, "DD-PBE0": 0.854, "r²SCAN": 0.743, "PBEsol": 0.597}, "spin_in_its_sphere_in_HSE06": {"s": 0.011, "p": 0.663}, "isotropic_a_MHz": {"HSE06": -13.1, "DD-PBE0": -13.5, "r²SCAN": -27.3, "PBEsol": -6.8}, "core's_part_of_a_in_HSE06_MHz": 34.5, "axial_b_MHz": {"HSE06": -40.6, "DD-PBE0": -41.1, "r²SCAN": -36.5, "PBEsol": -28.5}, "principal_values_in_HSE06_MHz": [-94.3, 27.7, 27.2], "axis_of_b_in_HSE06": "-0.60 0.17 0.78", "quadrupole_coupling_eQVzz/h_MHz": {"HSE06": -15.5, "DD-PBE0": -15.8, "r²SCAN": -13.6, "PBEsol": -10.4}, "η_in_HSE06": 0.03}, {"nucleus": "¹⁷O", "count": 3, "place_Å": "-4.59 1.05 -1.83", "from_the_nearest_atom_with_the_most_spin_Å": 2.73, "neighbours": "4 Y at 2.24 to 2.35 Å", "spin_on_each_atom": {"HSE06": 0.079, "DD-PBE0": 0.074, "r²SCAN": 0.107, "PBEsol": 0.132}, "spin_in_its_sphere_in_HSE06": {"s": 0.002, "p": 0.071}, "isotropic_a_MHz": {"HSE06": -3.62, "DD-PBE0": -3.67, "r²SCAN": -5.46, "PBEsol": -2.58}, "core's_part_of_a_in_HSE06_MHz": 3.84, "axial_b_MHz": {"HSE06": -4.52, "DD-PBE0": -4.26, "r²SCAN": -5.82, "PBEsol": -6.58}, "principal_values_in_HSE06_MHz": [-12.7, 0.94, 0.85], "axis_of_b_in_HSE06": "0.95 -0.01 -0.31", "quadrupole_coupling_eQVzz/h_MHz": {"HSE06": -1.76, "DD-PBE0": -1.69, "r²SCAN": -2.16, "PBEsol": -2.32}, "η_in_HSE06": 0.19}, {"nucleus": "¹⁷O", "count": 3, "place_Å": "0.91 -1.43 0.93", "from_the_nearest_atom_with_the_most_spin_Å": 2.91, "neighbours": "1 Zn at 1.94 Å and 3 Y at 2.30 to 2.36 Å", "spin_on_each_atom": {"HSE06": 0.048, "DD-PBE0": 0.045, "r²SCAN": 0.063, "PBEsol": 0.077}, "spin_in_its_sphere_in_HSE06": {"s": 0.001, "p": 0.044}, "isotropic_a_MHz": {"HSE06": -2.08, "DD-PBE0": -2.12, "r²SCAN": -2.84, "PBEsol": -1.19}, "core's_part_of_a_in_HSE06_MHz": 2.39, "axial_b_MHz": {"HSE06": -2.5, "DD-PBE0": -2.39, "r²SCAN": -3.16, "PBEsol": -3.56}, "principal_values_in_HSE06_MHz": [-7.07, 0.91, -0.07], "axis_of_b_in_HSE06": "0.43 0.19 0.89", "quadrupole_coupling_eQVzz/h_MHz": {"HSE06": -3.29, "DD-PBE0": -3.3, "r²SCAN": -3.24, "PBEsol": -3.06}, "η_in_HSE06": 0.4}, {"nucleus": "¹⁷O", "count": 3, "place_Å": "3.45 -1.49 -1.92", "from_the_nearest_atom_with_the_most_spin_Å": 2.82, "neighbours": "4 Y at 2.26 to 2.31 Å", "spin_on_each_atom": {"HSE06": 0.027, "DD-PBE0": 0.025, "r²SCAN": 0.042, "PBEsol": 0.062}, "spin_in_its_sphere_in_HSE06": {"s": 0.001, "p": 0.025}, "isotropic_a_MHz": {"HSE06": -1.09, "DD-PBE0": -1.09, "r²SCAN": -1.85, "PBEsol": -0.86}, "core's_part_of_a_in_HSE06_MHz": 1.38, "axial_b_MHz": {"HSE06": -1.68, "DD-PBE0": -1.58, "r²SCAN": -2.41, "PBEsol": -3.13}, "principal_values_in_HSE06_MHz": [-4.45, 0.63, 0.53], "axis_of_b_in_HSE06": "0.85 0.52 0.10", "quadrupole_coupling_eQVzz/h_MHz": {"HSE06": -0.77, "DD-PBE0": -0.79, "r²SCAN": -0.83, "PBEsol": -0.75}, "η_in_HSE06": 0.35}, {"nucleus": "⁸⁹Y", "count": 3, "place_Å": "1.87 -0.38 -3.08", "from_the_nearest_atom_with_the_most_spin_Å": 2.39, "neighbours": "6 O at 2.20 to 2.39 Å", "spin_on_each_atom": {"HSE06": -0.006, "DD-PBE0": -0.005, "r²SCAN": -0.007, "PBEsol": -0.005}, "spin_in_its_sphere_in_HSE06": {"s": -0.002, "d": -0.006, "f": 0.002}, "isotropic_a_MHz": {"HSE06": 2.27, "DD-PBE0": 2.19, "r²SCAN": 2.36, "PBEsol": 2.24}, "axial_b_MHz": {"HSE06": -0.38, "DD-PBE0": -0.38, "r²SCAN": -0.43, "PBEsol": -0.41}, "principal_values_in_HSE06_MHz": [2.69, 2.61, 1.51], "axis_of_b_in_HSE06": "0.51 0.61 -0.61"}, {"nucleus": "⁸⁹Y", "count": 3, "place_Å": "-3.52 -0.52 -3.17", "from_the_nearest_atom_with_the_most_spin_Å": 2.3, "neighbours": "6 O at 2.22 to 2.33 Å", "spin_on_each_atom": {"HSE06": -0.007, "DD-PBE0": -0.007, "r²SCAN": -0.009, "PBEsol": -0.007}, "spin_in_its_sphere_in_HSE06": {"s": -0.002, "p": -0.004, "d": -0.009, "f": 0.002}, "isotropic_a_MHz": {"HSE06": 2.16, "DD-PBE0": 2.14, "r²SCAN": 2.24, "PBEsol": 1.98}, "axial_b_MHz": {"HSE06": -0.21, "DD-PBE0": -0.21, "r²SCAN": -0.22, "PBEsol": -0.21}, "principal_values_in_HSE06_MHz": [2.42, 2.32, 1.73], "axis_of_b_in_HSE06": "0.75 0.64 -0.19"}, {"nucleus": "⁸⁹Y", "count": 3, "place_Å": "-0.40 2.31 -2.79", "from_the_nearest_atom_with_the_most_spin_Å": 2.31, "neighbours": "6 O at 2.21 to 2.36 Å", "spin_on_each_atom": {"HSE06": -0.008, "DD-PBE0": -0.008, "r²SCAN": -0.009, "PBEsol": -0.008}, "spin_in_its_sphere_in_HSE06": {"s": -0.001, "p": -0.005, "d": -0.01, "f": 0.001}, "isotropic_a_MHz": {"HSE06": 2.32, "DD-PBE0": 2.33, "r²SCAN": 2.32, "PBEsol": 1.99}, "axial_b_MHz": {"HSE06": -0.05, "DD-PBE0": -0.05, "r²SCAN": -0.07, "PBEsol": -0.09}, "principal_values_in_HSE06_MHz": [2.4, 2.35, 2.21], "axis_of_b_in_HSE06": "-0.15 -0.20 0.97"}], "agreement_between_methods": {"about": "Each is against HSE06. The overlap is 1 − Σ|s − s′|/Σ(|s| + |s′|) over all atoms, and is 1 where their spins are the same. The counts and the mean are over the shells above that have a principal value of 5 MHz or more in HSE06, and the mean is of the changes' sizes, in the principal value whose axis lies nearest to that of HSE06's largest. DD-PBE0 has nearly HSE06's share of exact exchange in this host, so their agreement is little test.", "DD-PBE0": {"overlap_of_the_atoms'_spins": 0.99, "shells_with_the_same_sign_of_a": "4 of 4", "same_strongest_shell": true, "mean_change_in_the_largest_principal_value_percent": 2}, "r²SCAN": {"overlap_of_the_atoms'_spins": 0.9, "shells_with_the_same_sign_of_a": "4 of 4", "same_strongest_shell": true, "mean_change_in_the_largest_principal_value_percent": 20}, "PBEsol": {"overlap_of_the_atoms'_spins": 0.77, "shells_with_the_same_sign_of_a": "4 of 4", "same_strongest_shell": true, "mean_change_in_the_largest_principal_value_percent": 28}}, "host_crystal": {"space_group": "Ia-3", "primitive_cell_Å": ["5.3045 5.3045 5.3045", "5.3045 -5.3045 -5.3045", "-5.3045 5.3045 -5.3045"], "supercell_matrix": [[-1, 1, 0], [0, -1, 1], [1, 2, 1]], "nearest_image_Å": 15}, "run_times": ["a rough start in PBEsol or PBEsol+U, an HSE06 relaxation, and the couplings in HSE06 and then in the three other methods, in VASP (160 atoms): 5,485 s on 32 vCPUs (AMD EPYC).", "a rough start in PBEsol or PBEsol+U and an HSE06 relaxation of the other state, in VASP (160 atoms): 2,075 s on 32 vCPUs (AMD EPYC)."]}